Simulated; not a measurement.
{"formula": "W5Mo", "space_group": "Cmmm", "property": "optical response and colour of a metal", "method": {"name": "r²SCAN", "program": "dft", "known_error": "In our tests on 21 metals, its reflectance near 633 nm missed the measured one by 4 percentage points in the median, but by 19 to 28 in copper, TiN and AuAl₂, and in an earlier test by 38 in VN."}, "notes": ["The spectrum is that of independent particles, without local fields or spin–orbit coupling. The free electrons' damping isn't calculated, but taken as 0.1 eV. The transitions between bands are smeared by 0.1 eV, and their lifetimes, which would smooth peaks and dips, are left out.", "A reflectance is a flat surface's at normal incidence, and the colour is that of its mirror reflection in daylight. They and ε are means over polarisations. The film is free-standing and has that mean ε, and the sunlight is AM1.5G. The sphere is far smaller than the wavelength, and a value for a range is a mean over photon energy.", "The lowest plasmon is taken as the first energy at which ε₁ rises through zero with an ε₂ under 2, or under 5 if that zero is sharp. The strongest peak of energy loss can lie far higher. Over 8 eV ε₁ often grazes zero, so the plasmon can be many eV wide, and another zero could have counted. Its energy hasn't been tested against measurement."], "values": {"unscreened_plasma_energy_of_free_electrons_eV": 7.22, "least_unscreened_plasma_energy_over_polarisations_eV": 7.1, "polarisation_of_plasmon_and_onset": "none, as they are those of the mean ε", "lowest_plasmon_eV": 15.73, "interband_onset_eV": null, "reflectance_percent": {"450 nm": 52, "550 nm": 56, "633 nm": 55, "650 nm": 55}, "permittivity_at_633_nm": {"ε1": 5.4, "ε2": 26}, "interband_ε2": {"0.5 eV": 25, "0.75 eV": 30, "1 eV": 21, "1.25 eV": 18, "1.5 eV": 19, "2 eV": 25, "3 eV": 21, "5 eV": 22}, "colour_CIELAB": {"L*": 79, "a*": -2, "b*": 3, "C*": 3}, "sunlight_absorbed_by_an_opaque_piece_percent": 38, "daylight_through_a_10_nm_film_percent": 17, "width_of_hyperbolic_range_eV": 0.0, "absorption_of_a_small_sphere_in_water_um2_per_um3": {"400 to 700 nm": 10, "700 to 1350 nm": 5.4}, "mean_interband_ε2_from_800_to_2500_nm": 23}, "structure": {"cell": {"a": 4.478, "b": 13.426, "c": 3.167}, "sites": [["W", "2a", 0, 0, 0], ["W", "4i", 0, 0.3336, 0], ["W", "4j", 0, 0.1667, 0.5], ["Mo", "2c", 0.5, 0, 0.5]], "relaxed_in": "r²SCAN", "starting_structure": "a calculated one from the Alexandria database"}, "ground_state": {"method": "r²SCAN", "program": "dft", "energy_above_hull_meV_per_atom": 2, "magnetic_order": "none"}, "notes_on_the_results": {"notes": ["The free electrons' plasma energy is 7.22 eV (7.3 along a, 7.1 along b and 7.3 along c). The mean ε₁ first rises through zero at 1.48 eV, but with an ε₂ of 20 that is too damped to count as a plasmon. The lowest zero that is sharp, or has little loss, is the plasmon at 15.73 eV.", "Up to 8 eV, the mean ε₂ of the transitions between bands has local peaks of 26 at 2.2 eV and 28 at 5.5 eV. It is already over 1 at 0.3 eV, the lowest energy that is looked at, so no onset is given. A clear window, in which it stays under 1 just above the plasmon, is looked for only where the plasmon lies under 5 eV.", "The absorption of a small sphere of it in water has no strong, clear peak between 0.5 and 5 eV, but rises to 22 μm² per μm³ by 5 eV. The sphere's plasmon needs ε₁ near −3.5 and a small ε₂.", "From 5.28 eV to 5.34 eV, ε₁ is negative for one polarisation and positive for another. But to count as hyperbolic it has to be larger in size than ε₂ in both, and no such range is 0.05 eV wide. Within that stretch it comes nearest at 5.30 eV, where ε is −0.52 + 26i along a, −0.28 + 26i along b and 0.37 + 24i along c."]}, "run_times": {"this_property": ["r²SCAN single point with independent-particle optics (6 atoms, 640 k-points, 160-point k-mesh for the optics, 104 bands, k·p interpolation between the k-points): 1.7 min on 4 vCPUs (AMD EPYC)."]}}